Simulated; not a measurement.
{"formula": "La8NiIn3", "space_group": "P6_3mc", "property": "electric field gradients and quadrupole couplings", "method": {"name": "r²SCAN", "program": "our DFT code", "known_error": "In our tests on 74 crystals, 83 quadrupole couplings of various elements lay typically 10% from the measured ones, and within 25% four times in five, though small ones can be far off."}, "notes": ["The gradients are for atoms at rest. Vzz is the tensor's principal value of largest size. A coupling is the size of eQVzz/h, for the isotope's tabulated quadrupole moment Q (Stone, IAEA, INDC(NDS)-0833, 2021). A site's number counts its element's sites in the structure's order.", "Spin–orbit coupling is left out, which can move the gradients at and beside In. In our tests it moved some heavy elements' by next to nothing, and Bi's in Bi₂Se₃ by over half.", "The gradient at Ni is less sure than the known error says. In our repeats of gradients over 0.3 × 10²¹ V/m² that passed our other checks, our DFT code's and VASP's sizes differed by over a quarter at 17 of 48 sites of Ni and 12 of 44 of Ir, against 4% of all others."], "caution": "Some of these results are doubtful; see the notes after them.", "structure": {"cell": {"a": 11.02, "c": 7.123}, "sites": [["La", "2a", 0, 0, 0], ["La", "2b", "1/3", "2/3", 0.1272], ["La", "6c", 0.1764, 0.8236, 0.7692], ["La", "6c", 0.466, 0.534, 0.5266], ["Ni", "2b", "1/3", "2/3", 0.7303], ["In", "6c", 0.1656, 0.8344, 0.2626]], "relaxed_in": "r²SCAN", "starting_structure": "a guess, made by putting other elements into another crystal's structure, and relaxing or resizing it with learned potentials"}, "values": {"sites": {"La1": {"Vzz_1e21_V_per_m2": 3.37, "asymmetry": 0.0, "isotope": "139La", "quadrupole_coupling_size_MHz": 16.8, "highest_NQR_line_MHz": 3.59}, "La2": {"Vzz_1e21_V_per_m2": 3.4, "asymmetry": 0.0, "isotope": "139La", "quadrupole_coupling_size_MHz": 16.9, "highest_NQR_line_MHz": 3.63}, "La3": {"Vzz_1e21_V_per_m2": -10.6, "asymmetry": 0.26, "isotope": "139La", "quadrupole_coupling_size_MHz": 52.8, "highest_NQR_line_MHz": 11.2}, "La4": {"Vzz_1e21_V_per_m2": -9.18, "asymmetry": 0.0, "isotope": "139La", "quadrupole_coupling_size_MHz": 45.7, "highest_NQR_line_MHz": 9.8}, "Ni": {"Vzz_1e21_V_per_m2": 0.69, "asymmetry": 0.0, "isotope": "61Ni", "quadrupole_coupling_size_MHz": 2.7, "highest_NQR_line_MHz": 1.35}, "In": {"Vzz_1e21_V_per_m2": -3.29, "asymmetry": 0.24, "Vzz_axis": "at right angles to c", "isotope": "115In", "quadrupole_coupling_size_MHz": 61.5, "highest_NQR_line_MHz": 10.2}}}, "ground_state": {"method": "r²SCAN", "program": "our DFT code", "energy_above_hull_meV_per_atom": 0, "magnetic_order": "none"}, "notes_on_the_results": {"notes": ["By Löwdin's projections, In's p orbital along the axis of Vzz holds 0.83 electrons, and the two across it 0.80 each on average. These counts move charge from anions to cations, so they compare only between sites with like neighbours, and to about 0.03 electron. In our tests an imbalance of under 0.2 electron followed the gradient poorly.", "At La1, La2, La3, La4 and Ni, a coarser mesh of k-points may change the gradient by up to a quarter, or by 0.04 × 10²¹ V/m² where it is small."]}, "run_times": {"this_property": ["Our DFT code, r²SCAN single point with electric field gradients, 2 runs (24 atoms): 69 s (175 k-points) and 2.0 min (324 k-points) on 16 vCPUs (Intel Xeon).", "Our DFT code, r²SCAN single point (24 atoms, 175 k-points): 2.3 min on 16 vCPUs (Intel Xeon).", "Together these used 87 vCPU-minutes."]}}